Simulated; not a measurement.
{"formula": "Gd3AlO6", "space_group": "Cmc2_1", "property": "relaxed structure and formation energy", "method": {"name": "r²SCAN", "program": "dft", "known_error": "On oxides and halides in our tests, it missed measured formation enthalpies by 0.07 eV per atom and volumes by 1% on average. Its competing phases and elements may have used any of our builds. Put on one zero, their energies agreed within 0.13 meV per atom in nine of ten, but about one magnetic run in fifty ended in another state."}, "notes": ["A learned potential took the relaxation's first steps, and DFT finished it. No distortion of lower symmetry was looked for, except any that an order of spins or orbitals brings, so the crystal may be unstable against one.", "The hull is built from a list of measured and predicted phases of these elements, in the same method. Most of those were relaxed by a learned potential and then loosely by DFT, which in a few left the potential's cell as it was.", "A label such as Gd1 counts that element's sites, in the structure's order.", "The formation energy is relative to ferromagnetic hcp Gd, fcc Al and O₂ molecules.", "The gap in r²SCAN is typically 20 to 30% too narrow, by our tests.", "r²SCAN can choose the wrong magnetic order, or give one to a crystal that really has none."], "caution": "Some of these results are doubtful; see the notes after them.", "structure": {"cell": {"a": 8.952, "b": 11.218, "c": 5.43}, "sites": [["Gd", "4a", 0, 0.1042, 0], ["Gd", "8b", 0.1923, 0.3938, 0.0432], ["Al", "4a", 0, 0.3062, 0.5801], ["O", "4a", 0, 0.2862, 0.2572], ["O", "4a", 0, 0.454, 0.7], ["O", "8b", 0.1518, 0.2393, 0.7399], ["O", "8b", 0.16, 0.0143, 0.2737]], "relaxed_in": "r²SCAN", "before_relaxation": {"source": "a calculated one from the Open Quantum Materials Database", "space_group": "Cmc2_1", "cell": {"a": 8.899, "b": 11.139, "c": 5.407}, "sites": [["Gd", "4a", 0, 0.1038, 0], ["Gd", "8b", 0.1921, 0.3939, 0.0448], ["Al", "4a", 0, 0.3063, 0.5807], ["O", "4a", 0, 0.2856, 0.2558], ["O", "4a", 0, 0.4557, 0.7036], ["O", "8b", 0.1533, 0.2393, 0.7426], ["O", "8b", 0.1599, 0.0146, 0.274]]}}, "values": {"formation_energy_eV_per_atom": -3.638, "energy_above_hull_meV_per_atom": 12, "cohesive_energy_eV_per_atom": 6.91, "band_gap_eV": 4.44, "gap_is_direct": false, "least_direct_gap_eV": 4.64, "density_g_per_cm3": 7.24, "volume_Å3_per_atom": 13.63, "magnetic_order": "ferrimagnetic", "kind_of_order_is_decided_in_this_method": false, "net_moment_μB_per_formula_unit": 7.0, "dimensions_of_bonding": 3, "is_polar": true, "nearest_neighbours_Å": {"Al–O": 1.77, "Gd–O": 2.23}, "neighbours": {"Gd1": "7 O at 2.30 to 2.48 Å", "Gd2": "7 O at 2.23 to 2.63 Å", "Al": "4 O (1 at 1.77 and 3 at 1.78 Å) [AlO₄ tetrahedron, angles 100 to 119°]", "O1 and O3": "1 Al at 1.77 to 1.78 Å and 3 Gd at 2.31 to 2.48 Å", "O2": "1 Al at 1.78 Å and 4 Gd (2 at 2.57 and 2 at 2.63 Å)", "O4": "4 Gd at 2.23 to 2.31 Å"}, "shortest_distances_of_other_pairs_Å": {"Gd–Al": 3.2, "Gd–Gd": 3.44}, "lowest_mixture_of_other_formulas": [{"formula": "Gd2O3", "space_group": "Ia-3", "share_of_atoms": 0.5, "formation_energy_eV_per_atom": -3.722, "structure_is_from": "the Materials Project"}, {"formula": "GdAlO3", "space_group": "Pnma", "share_of_atoms": 0.5, "formation_energy_eV_per_atom": -3.579, "structure_is_from": "the Materials Project"}], "energy_above_that_mixture_meV_per_atom": 12}, "notes_on_the_results": {"notes": ["Through its 7 O, Gd1 shares edges with 8 Gd and 1 Al, and corners with 2 Gd and 1 Al. Through its 7 O, Gd2 shares a face with 1 Gd, edges with 5 Gd and 1 Al, and corners with 5 Gd and 3 Al. Through its 4 O, Al shares edges with 3 Gd, and corners with 7 Gd.", "Learned potentials relaxed some other structures of this formula and put them higher, and DFT didn't calculate them. The nearest is in space group R-3, and is estimated to lie about 65 meV per atom higher.", "The relaxed crystal is itself among the listed phases, one built by analogy.", "The magnetic order is undecided, since the lowest states are too close to rank with confidence.", "The gap depends on the order: in r²SCAN and on the same k-points, another state, with opposed spins and no net moment, has a gap that is 0.08 eV wider.", "The band gap runs from the top of the valence bands at the zone-boundary point k = (0, 1, 0) in the majority spin to the bottom of the conduction bands at Γ in the other. The least direct gap within one spin lies at Γ. Here k is in the reciprocal axes of the conventional cell."]}, "run_times": {"relaxation_and_ground_state": ["The learned potential PET-OMat, first guess at the structure, which DFT may not use (20 atoms): 11 s on 4 vCPUs (AMD EPYC).", "r²SCAN single point (20 atoms, 48 k-points, spin-polarised): 4 s on one H100 GPU.", "r²SCAN single point, 8 runs (20 atoms, 48 k-points, spin-polarised, light settings): 19 to 28 s each on 4 vCPUs (AMD EPYC), summing to 2.9 min.", "r²SCAN single point, 13 runs (spin-polarised): from 11 s (20 atoms, 48 k-points, light settings) to 28 s (20 atoms, 180 k-points) on 16 vCPUs, summing to 3.8 min.", "r²SCAN relaxation (20 atoms, 48 k-points, spin-polarised, 6 steps): 49 s on 4 vCPUs (AMD EPYC 9R45).", "r²SCAN single point with band energies (20 atoms, 180 k-points, bands at 56 k-points, spin-polarised): 28 s on 16 vCPUs (AMD EPYC).", "r²SCAN single point with band energies (20 atoms, 180 k-points, bands at 8 k-points, spin-polarised): 4 s on one H100 GPU.", "Together these used 83 vCPU-minutes and 8 s of an H100."]}}